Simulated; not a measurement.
{"material": "amorphous SiO₂/largely crystalline HfO₂ with an oxide layer of 50% Ca and 50% Pr", "family": "dipole layers between amorphous silica and largely crystalline hafnia", "design": {"dopant": "Pr", "codopant": "Ca", "share": 50}, "added_cations_1e14_per_cm2": {"Ca": 3.63, "Pr": 3.63}, "method": "Learned potentials made this structure. NEP89 quenched the two films, and PET-MAD relaxed them, and then, with every mass set to 25 u, melted the middle of the stack at 5000 K, held it at 3200 K for 4.5 ps, cooled it to 1400 K in 9 ps and then to 100 K, and relaxed it. r²SCAN in our DFT code at 500 eV (PAW, Γ point, dipole correction) then relaxed it for up to 12 steps, towards 0.12 eV/Å. Atoms tagged 0 stayed where the potentials put them, and those tagged 2 moved as one body. The undoped stacks' and crystalline oxides' values were calculated beforehand in our DFT code, with the same PAW files. A threshold shift is the vacuum step of a blank, which is the same stack with a layer of HfO₂, less this stack's. The learned potential is poor for open 4f shells, so it melted La in place of Pr, and only the DFT relaxation tells the two apart. There Pr is trivalent, with its 4f electrons held in the core, so their levels are left out of the gap.", "check_against_measurements": "This method missed its check: for six elements, differences between mean shifts were 0.32 V off, where 0.25 was allowed and predicting no change gives 0.44. That supports a large change's direction, and not its size. The other quantities are unchecked. No measured shift was compared for Ca. No measured shift was compared for Pr.", "limits": "There is no silicon channel, gate metal or fixed charge, and the layer was put at the interface by hand. The potentials have no explicit long-range electrostatics. PET-MAD's energies favour large dipoles more than r²SCAN's do, so it probably exaggerates differences between layers. The slab's free faces can set its gap. The melt's height is fixed by an assumed volume for each oxide, which the added thickness mostly repeats.", "note": "This is one small glass. Its step scatters from glass to glass by 0.6 to 1.2 V, depending on the layer, so only the mean of many is a prediction. A state's shares are as our DFT code divides it among the atoms, and another division would give other shares.", "caution": "Some of these results are doubtful; see the notes after them.", "zero_of_the_shifts": "The blank only adds HfO₂ to HfO₂, which should shift nothing, yet its vacuum step lies 0.26 ± 0.05 V from that of the stack with no layer, for an unknown cause. So the zero of these shifts is unsure by about that much, and those from the blank were mostly more negative than the measured ones.", "threshold_shift_of_all_cells_V": {"mean": -0.807, "standard_error": 0.086, "cells": 125, "mean_from_the_stack_with_no_layer": -0.549}, "r2SCAN": {"vacuum_step_hafnia_less_silica_eV": -1.401, "slab_gap_eV": 4.253, "highest_filled_state_shares": {"O": 0.95, "Si": 0.02, "Hf": 0.0, "Ca": 0.02, "Pr": 0.01}, "lowest_empty_state_shares": {"O": 0.4, "Si": 0.0, "Hf": 0.6, "Ca": 0.0, "Pr": 0.0}, "threshold_shift_V": -0.457, "largest_force_left_eV_per_angstrom": 0.344, "dopants": {"Ca": {"effective_coordination_number": 5.2, "oxygen_bond_angstrom": 2.302, "share_of_its_oxygens_on_Si": 0.8, "share_of_its_oxygens_on_Hf": 0.27}, "Pr": {"effective_coordination_number": 5.9, "oxygen_bond_angstrom": 2.424, "share_of_its_oxygens_on_Si": 0.21, "share_of_its_oxygens_on_Hf": 0.74}}, "Si_O_Si_bridges": 43, "oxygens_on_one_Si": 10, "O_O_bonds": 0}, "structure_from_the_learned_potentials": {"cell_angstrom": [10.5, 10.5, 29.0], "elements": "O O Si O Si O O O O O Si Si O O O O O O O Si O O Si O O O O O Si O O O O Si O Si O Si O O Si O O O Si O O O Si O Si Si Si Si Si O O O O O O O O O Si Si Si Si O Si O Si Hf O O O Hf Hf O O O O O O Hf Hf O O O O O O O O O O O O O O O Hf Hf O O Hf Hf O O Hf Hf O O O Hf O O Hf Hf Hf O Hf O O O O O Hf O O Hf Hf O Hf O O O O Hf Hf O O Hf Hf O O O Ca O Pr O O Pr Pr O O Ca O Ca O Pr Ca", "tags": "000100110111100000111011001101010000010101100100101111111100111110000000112212212121222121111221222222112111122221221122112121122211211112121112111111111111111111", "positions_angstrom": [[3.497, 2.172, 6.238], [4.709, 10.22, 8.565], [0.591, 2.062, 8.6], [7.398, 2.547, 9.292], [2.102, 1.363, 6.248], [1.678, 7.81, 5.14], [0.675, 2.297, 10.213], [4.096, 2.534, 15.986], [9.574, 1.588, 8.256], [8.595, 0.564, 10.518], [6.912, 4.018, 9.73], [9.408, 5.268, 11.302], [4.148, 5.054, 12.788], [1.025, 2.388, 5.583], [9.637, 4.157, 6.331], [4.038, 8.484, 5.792], [7.383, 0.137, 8.207], [5.687, 0.768, 6.398], [4.49, 8.575, 10.754], [3.024, 5.571, 11.709], [10.3, 6.04, 10.173], [10.448, 8.305, 8.873], [4.553, 1.021, 9.528], [8.107, 4.739, 10.512], [1.365, 6.654, 7.521], [8.922, 6.267, 7.952], [8.189, 7.618, 10.144], [2.306, 7.863, 9.779], [2.509, 8.99, 5.898], [6.52, 7.344, 12.396], [2.26, 10.498, 5.373], [3.164, 1.345, 10.347], [4.19, 7.248, 8.169], [8.236, 1.189, 9.075], [9.948, 6.637, 5.605], [6.011, 10.142, 7.539], [7.526, 5.428, 5.911], [3.939, 7.487, 9.768], [5.747, 3.474, 6.313], [8.043, 5.49, 16.535], [4.978, 2.168, 6.852], [9.155, 0.82, 13.177], [5.362, 0.853, 10.981], [4.911, 2.234, 8.496], [9.001, 5.64, 6.46], [6.036, 0.439, 14.637], [5.216, 6.1, 6.273], [1.629, 1.094, 7.797], [0.997, 3.175, 11.556], [0.963, 3.523, 7.96], [2.6, 7.468, 14.132], [9.435, 7.077, 9.244], [5.283, 3.884, 12.43], [3.931, 1.261, 11.83], [7.956, 7.6, 11.787], [3.881, 6.004, 10.417], [2.119, 4.327, 11.261], [1.47, 2.37, 12.864], [6.573, 4.87, 8.366], [2.074, 9.091, 7.451], [6.292, 4.131, 13.622], [2.271, 6.735, 12.559], [10.168, 4.037, 11.983], [3.373, 0.12, 12.765], [9.264, 10.384, 11.832], [6.244, 4.941, 6.759], [4.938, 7.596, 6.801], [1.471, 7.997, 8.446], [6.199, 8.6, 7.073], [1.042, 6.544, 5.922], [1.518, 5.007, 5.638], [0.704, 3.779, 6.358], [10.006, 9.081, 19.751], [6.306, 4.668, 18.358], [6.367, 6.357, 22.045], [9.867, 3.834, 21.855], [7.91, 6.049, 18.513], [8.116, 5.242, 22.337], [8.112, 9.121, 23.79], [8.108, 10.236, 20.152], [6.367, 3.833, 21.853], [8.194, 4.992, 20.21], [2.866, 6.357, 22.046], [8.119, 2.409, 19.835], [4.616, 5.243, 22.337], [1.115, 10.494, 22.322], [8.12, 6.682, 23.857], [6.552, 10.016, 18.033], [9.866, 1.114, 22.037], [5.069, 5.861, 16.342], [6.166, 7.177, 18.956], [8.187, 2.971, 15.237], [4.646, 9.801, 20.106], [4.614, 9.122, 23.794], [4.616, 6.681, 23.86], [9.997, 10.391, 18.236], [6.363, 9.085, 21.841], [4.614, 3.868, 23.806], [9.866, 6.36, 22.035], [4.614, 1.426, 23.851], [9.866, 9.088, 21.839], [6.367, 7.832, 23.427], [4.616, 6.049, 18.256], [4.446, 2.446, 19.673], [2.866, 9.083, 21.84], [7.87, 1.103, 14.675], [9.928, 3.682, 19.716], [1.1, 4.856, 20.269], [0.615, 4.56, 15.849], [1.115, 5.242, 22.336], [9.866, 7.83, 23.422], [1.117, 3.868, 23.808], [1.116, 1.426, 23.853], [4.519, 5.06, 20.2], [2.866, 7.831, 23.428], [2.865, 1.109, 22.035], [1.577, 8.697, 14.122], [6.25, 3.267, 19.756], [9.866, 2.576, 23.435], [6.366, 2.575, 23.433], [6.474, 2.109, 17.789], [0.994, 1.14, 17.787], [8.115, 3.868, 23.809], [9.84, 5.108, 18.254], [2.864, 3.833, 21.852], [2.658, 10.479, 17.988], [9.63, 2.511, 17.818], [4.614, 10.493, 22.321], [1.111, 6.681, 23.857], [6.366, 1.109, 22.039], [8.095, 0.932, 18.256], [2.879, 3.725, 19.767], [8.116, 1.426, 23.855], [2.751, 9.172, 19.556], [1.163, 10.312, 20.261], [2.406, 6.33, 15.249], [1.021, 7.95, 19.185], [1.114, 9.121, 23.793], [9.402, 4.002, 16.445], [8.116, 10.496, 22.322], [1.251, 1.602, 15.901], [3.437, 7.658, 18.349], [6.48, 8.99, 19.69], [2.866, 2.575, 23.431], [1.264, 2.534, 19.217], [2.952, 4.804, 18.044], [8.279, 9.132, 12.264], [5.652, 6.408, 14.175], [0.294, 10.025, 11.721], [1.382, 6.389, 17.384], [8.967, 6.428, 12.356], [4.133, 7.987, 13.992], [4.797, 0.528, 16.753], [6.048, 3.798, 16.073], [5.742, 3.897, 10.872], [8.463, 0.394, 16.308], [1.006, 0.351, 13.896], [8.565, 7.835, 19.129], [5.431, 9.349, 12.67], [4.319, 2.582, 12.666], [2.38, 3.519, 14.844], [2.159, 8.97, 11.744]]}, "structure_after_r2SCAN": {"cell_angstrom": [10.5, 10.5, 29.0], "elements": "O O Si O Si O O O O O Si Si O O O O O O O Si O O Si O O O O O Si O O O O Si O Si O Si O O Si O O O Si O O O Si O Si Si Si Si Si O O O O O O O O O Si Si Si Si O Si O Si Hf O O O Hf Hf O O O O O O Hf Hf O O O O O O O O O O O O O O O Hf Hf O O Hf Hf O O Hf Hf O O O Hf O O Hf Hf Hf O Hf O O O O O Hf O O Hf Hf O Hf O O O O Hf Hf O O Hf Hf O O O Ca O Pr O O Pr Pr O O Ca O Ca O Pr Ca", "tags": "000100110111100000111011001101010000010101100100101111111100111110000000112212212121222121111221222222112111122221221122112121122211211112121112111111111111111111", "positions_angstrom": [[3.497, 2.172, 6.238], [4.709, 10.22, 8.565], [0.591, 2.062, 8.6], [7.434, 2.55, 9.284], [2.102, 1.363, 6.248], [1.678, 7.81, 5.14], [0.724, 2.253, 10.208], [4.281, 1.715, 15.726], [9.574, 1.588, 8.256], [8.599, 0.467, 10.464], [6.956, 4.019, 9.706], [9.485, 5.202, 11.295], [4.29, 4.879, 12.749], [1.025, 2.388, 5.583], [9.637, 4.157, 6.331], [4.038, 8.484, 5.792], [7.383, 0.137, 8.207], [5.687, 0.768, 6.398], [4.494, 8.502, 10.75], [3.175, 5.459, 11.686], [10.324, 5.975, 10.127], [10.448, 8.305, 8.873], [4.588, 1.02, 9.524], [8.117, 4.726, 10.561], [1.365, 6.654, 7.521], [8.922, 6.267, 7.952], [8.273, 7.623, 10.226], [2.316, 7.742, 9.76], [2.509, 8.99, 5.898], [6.703, 7.321, 12.532], [2.26, 10.498, 5.373], [3.235, 1.37, 10.388], [4.19, 7.248, 8.169], [8.236, 1.189, 9.075], [9.948, 6.637, 5.605], [6.011, 10.142, 7.539], [7.526, 5.428, 5.911], [3.952, 7.418, 9.753], [5.747, 3.474, 6.313], [8.206, 4.414, 16.057], [4.978, 2.168, 6.852], [9.64, 0.74, 12.903], [5.438, 0.787, 10.937], [4.911, 2.234, 8.496], [9.001, 5.64, 6.46], [6.226, -0.011, 14.358], [5.216, 6.1, 6.273], [1.629, 1.094, 7.797], [1.129, 3.139, 11.526], [0.963, 3.523, 7.96], [2.719, 7.297, 14.185], [9.464, 7.058, 9.25], [5.445, 3.762, 12.334], [4.042, 1.182, 11.83], [8.117, 7.569, 11.87], [4.016, 5.946, 10.405], [2.211, 4.305, 11.151], [1.76, 2.344, 12.767], [6.573, 4.87, 8.366], [2.074, 9.091, 7.451], [6.591, 4.005, 13.383], [2.493, 6.629, 12.574], [10.276, 3.972, 11.941], [3.47, 0.012, 12.723], [9.536, 10.295, 11.597], [6.244, 4.941, 6.759], [4.938, 7.596, 6.801], [1.471, 7.997, 8.446], [6.199, 8.6, 7.073], [1.042, 6.544, 5.922], [1.518, 5.007, 5.638], [0.704, 3.779, 6.358], [10.103, 8.022, 19.279], [6.4, 3.602, 17.78], [6.494, 5.177, 21.545], [9.994, 2.654, 21.356], [8.028, 4.95, 18.009], [8.244, 4.062, 21.838], [8.239, 7.941, 23.291], [8.218, 9.104, 19.659], [6.494, 2.652, 21.354], [8.245, 3.851, 19.702], [2.993, 5.176, 21.547], [8.244, 1.282, 19.386], [4.743, 4.062, 21.837], [1.242, 9.314, 21.823], [8.246, 5.502, 23.358], [6.692, 8.959, 17.524], [9.992, -0.067, 21.537], [4.886, 4.668, 15.781], [6.279, 6.109, 18.313], [8.427, 1.916, 14.856], [4.79, 8.725, 19.612], [4.741, 7.942, 23.295], [4.743, 5.501, 23.361], [10.138, 9.33, 17.781], [6.49, 7.905, 21.342], [4.741, 2.688, 23.307], [9.993, 5.179, 21.536], [4.741, 0.246, 23.352], [9.994, 7.908, 21.34], [6.494, 6.651, 22.928], [4.695, 4.907, 17.756], [4.56, 1.321, 19.016], [2.993, 7.902, 21.341], [8.168, 0.066, 14.203], [10.026, 2.546, 19.243], [1.234, 3.756, 19.765], [0.725, 3.945, 15.366], [1.242, 4.062, 21.836], [9.994, 6.65, 22.923], [1.244, 2.688, 23.308], [1.242, 0.245, 23.354], [4.659, 3.892, 19.675], [2.993, 6.651, 22.928], [2.992, -0.071, 21.536], [1.79, 8.598, 14.037], [6.385, 2.179, 19.188], [9.993, 1.395, 22.936], [6.493, 1.395, 22.934], [6.683, 1.088, 17.334], [1.114, 0.141, 17.359], [8.242, 2.688, 23.31], [9.953, 4.004, 17.821], [2.991, 2.652, 21.352], [2.766, 9.434, 17.52], [9.767, 1.456, 17.391], [4.741, 9.313, 21.822], [1.238, 5.501, 23.358], [6.492, -0.071, 21.54], [8.25, -0.155, 17.764], [2.995, 2.598, 19.266], [8.242, 0.246, 23.356], [2.88, 8.112, 19.1], [1.279, 9.236, 19.785], [2.335, 6.14, 15.221], [1.152, 6.882, 18.919], [1.242, 7.941, 23.294], [9.683, 2.996, 15.971], [8.243, 9.316, 21.822], [1.384, 1.142, 15.708], [3.538, 6.503, 18.036], [6.594, 7.893, 19.147], [2.993, 1.395, 22.932], [1.369, 1.396, 18.875], [2.982, 3.703, 17.532], [8.528, 9.117, 12.367], [5.891, 6.092, 14.253], [0.47, 9.778, 11.255], [1.399, 5.414, 17.21], [9.126, 6.377, 12.373], [4.302, 7.727, 14.25], [4.858, -0.288, 16.504], [6.33, 2.747, 15.475], [5.725, 3.82, 10.754], [8.716, -0.677, 15.827], [1.271, 0.278, 13.664], [8.728, 6.735, 18.559], [5.374, 9.122, 12.711], [4.569, 2.427, 12.734], [2.852, 3.258, 14.856], [2.278, 8.788, 11.732]]}, "notes_on_the_results": {"known_limit": "Where our DFT code holds a lanthanide's 4f shell in the core, it uses pslibrary's PAW files with an added f projector. That projector was set by agreement with VASP, so a repeat in VASP isn't wholly independent. "}, "run_times": ["melt and quench of 2 cells with the learned potential PET-MAD, 64 runs (162 atoms): 2,072 to 5,404 s each on 4 vCPUs (AMD EPYC, Intel Xeon).", "r²SCAN relaxation in our DFT code, 126 runs (162 atoms): 146 to 1,388 s each on 16 vCPUs (AMD EPYC, Intel Xeon).", "HSE06 single point in our DFT code, 4 runs (162 atoms): 453 to 1,267 s each on 16 vCPUs (AMD EPYC, Intel Xeon)."]}